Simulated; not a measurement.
{"formula": "Ta6WMo5", "space_group": "Immm", "property": "relaxed structure and formation energy", "method": {"name": "r²SCAN", "program": "dft", "known_error": "On alloys and other crystals with few anions or none in our tests, it missed measured formation enthalpies by 0.05 eV per atom and volumes by 1.5% on average. Its competing phases and elements may have used any of our builds. Put on one zero, their energies agreed within 0.13 meV per atom in nine of ten, but about one magnetic run in fifty ended in another state."}, "notes": ["A learned potential took the relaxation's first steps, and DFT finished it. No distortion of lower symmetry was looked for, except any that an order of spins or orbitals brings, so the crystal may be unstable against one.", "The values with spin–orbit coupling rest on a further run, with no atom moved. All the others leave it out.", "The hull is built from a list of measured and predicted phases of these elements, in the same method. Most of those were relaxed by a learned potential and then loosely by DFT, which in a few left the potential's cell as it was.", "In our tests the cohesive energies of 22 transition metals missed by 0.4 eV per atom on average, and a compound carries its elements' errors in proportion.", "The states at the Fermi level are averaged over about 0.1 eV.", "A label such as Ta1 counts that element's sites, in the structure's order.", "The formation energy is relative to bcc Ta, bcc W and bcc Mo.", "Our list of phases has no other structure of this formula, so none was compared."], "structure": {"cell": {"a": 4.548, "b": 6.432, "c": 13.645}, "sites": [["Ta", "4g", 0, 0.2508, 0], ["Ta", "8l", 0, 0.2496, 0.333], ["W", "2b", 0, 0.5, 0.5], ["Mo", "2c", 0.5, 0.5, 0], ["Mo", "4i", 0, 0, 0.1661], ["Mo", "4j", 0.5, 0, 0.3331]], "relaxed_in": "r²SCAN", "before_relaxation": {"source": "a calculated one from the Alexandria database", "space_group": "Immm", "cell": {"a": 4.573, "b": 6.478, "c": 13.688}, "sites": [["Ta", "4g", 0, 0.2511, 0], ["Ta", "8l", 0, 0.2495, 0.333], ["W", "2b", 0, 0.5, 0.5], ["Mo", "2c", 0.5, 0.5, 0], ["Mo", "4i", 0, 0, 0.166], ["Mo", "4j", 0.5, 0, 0.3331]]}}, "values": {"formation_energy_eV_per_atom": -0.182, "energy_above_hull_meV_per_atom": 3, "cohesive_energy_eV_per_atom": 7.17, "band_gap_eV": 0.0, "states_at_fermi_level_per_eV_per_atom": 0.64, "unenhanced_sommerfeld_coefficient_mJ_per_K2_per_mol_of_atoms": 1.5, "density_g_per_cm3": 14.55, "volume_Å3_per_atom": 16.63, "magnetic_order": "none", "formation_energy_with_spin_orbit_eV_per_atom": -0.187, "band_gap_with_spin_orbit_eV": 0.0, "states_at_fermi_level_with_spin_orbit_per_eV_per_atom": 0.64, "dimensions_of_bonding": 3, "is_polar": false, "nearest_neighbours_Å": {"Ta–Mo": 2.78, "Ta–W": 2.79}, "neighbours": {"Ta1": "6 Mo at 2.78 Å, 2 W at 2.79 Å and 6 Ta (1 at 3.21, 4 at 3.22 and 1 at 3.23 Å)", "Ta2": "7 Mo (3 at 2.78 and 4 at 2.79 Å), 1 W at 2.79 Å and 6 Ta (3 at 3.21 and 3 at 3.22 Å)", "W": "8 Ta at 2.79 Å and 6 Mo (4 at 3.21 and 2 at 3.22 Å)", "Mo1": "8 Ta (4 at 2.78 and 4 at 2.79 Å), 2 W at 3.22 Å and 4 Mo at 3.22 Å", "Mo2": "8 Ta (2 at 2.78 and 6 at 2.79 Å), 2 W at 3.21 Å and 4 Mo at 3.22 Å", "Mo3": "8 Ta at 2.78 Å and 6 Mo at 3.22 Å"}, "lowest_mixture_of_other_formulas": [{"formula": "TaMo", "space_group": "Pm-3m", "share_of_atoms": 0.708, "formation_energy_eV_per_atom": -0.199, "structure_is_from": "OQMD"}, {"formula": "Ta4W4Mo", "space_group": "P-3m1", "share_of_atoms": 0.188, "formation_energy_eV_per_atom": -0.137, "structure_is_from": "our own calculations"}, {"formula": "Ta3Mo2", "space_group": "R-3m", "share_of_atoms": 0.104, "formation_energy_eV_per_atom": -0.177, "structure_is_from": "Alexandria"}], "energy_above_that_mixture_meV_per_atom": 3}, "notes_on_the_results": {"notes": ["The relaxed crystal is itself among the listed phases, one from Alexandria.", "No lower state came from starting with parallel or opposed spins."]}, "run_times": {"relaxation_and_ground_state": ["The learned potential PET-MAD, first guess at the structure, which DFT may not use (12 atoms): 13 s on 4 vCPUs (AMD EPYC).", "r²SCAN single point, 9 runs (12 atoms): from 12 s (160 k-points, light settings) to 31 s (160 k-points, spin-polarised, light settings) on 4 vCPUs (AMD EPYC), summing to 3.3 min.", "r²SCAN single point, 2 runs: 12 s (12 atoms, 480 k-points) and 18 s (24 atoms, 80 k-points, spin-polarised, light settings) on 16 vCPUs (AMD EPYC).", "r²SCAN relaxation (12 atoms, 192 k-points, 5 steps): 12 s on 16 vCPUs (AMD EPYC).", "r²SCAN single point with band energies (12 atoms, 240 k-points, bands at 194 k-points): 16 s on 16 vCPUs (AMD EPYC).", "r²SCAN single point with density of states (12 atoms, 135 k-points, 1,080-point k-mesh for the density of states): 11 s on 16 vCPUs (AMD EPYC).", "r²SCAN+SOC single point with density of states (12 atoms, 135 k-points, 1,080-point k-mesh for the density of states): 45 s on 16 vCPUs (AMD EPYC).", "Together these used 45 vCPU-minutes."]}}